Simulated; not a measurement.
{"formula": "CuScSnSeS2", "space_group": "Cmcm", "property": "electronic permittivity and Born charges", "method": {"name": "HSE06 perturbation theory, with the ions held, on the structure from r²SCAN", "program": "dft", "known_error": "In our tests of HSE06 on 19 crystals without moments, the electronic permittivity was typically 2% from the measured one, and at worst 35% too low."}, "notes": ["The indices and the reflectance, at normal incidence, hold well below the gap and above the vibrations, and the polarisability is by Clausius and Mossotti's relation. A single permittivity is a mean over directions, and the single index and the reflectance follow from the mean electronic permittivity. The principal indices are listed lowest first, and the birefringence is their spread.", "Tensors have x along a and y in the plane of a and b, and a Born tensor is that of the atom at its site's listed position, with a row for each direction of the field.", "The values leave out spin–orbit coupling.", "The remaining notes are on the crystal's structure and ground state.", "r²SCAN puts Cu's and Ag's filled d levels too high, so such a compound's gap is typically 0.6 to 1.1 eV too narrow, and can close."], "caution": "Some of these results are doubtful; see the notes after them.", "values": {"electronic_permittivity": 10.3, "refractive_index": 3.21, "principal_refractive_indices": [3.075, 3.23, 3.32], "birefringence": 0.245, "reflectance_below_the_gap": 0.276, "electronic_polarisability_Å3_per_formula_unit": 22.3, "electronic_permittivity_tensor": [[11.0, 0, 0], [0, 10.4, 0], [0, 0, 9.46]], "born_charges_e": [{"site": "Cu", "mean": 0.44, "tensor": [[0.53, 0, 0], [0, 0.62, 0], [0, 0, 0.15]]}, {"site": "Sc", "mean": 4.16, "tensor": [[4.46, 0, 0], [0, 3.18, 1.06], [0, -0.84, 4.85]]}, {"site": "Sn", "mean": 4.77, "tensor": [[5.6, 0, 0], [0, 5.36, 0], [0, 0, 3.35]]}, {"site": "Se", "mean": -3.05, "tensor": [[-2.68, 0, 0], [0, -3.37, 0], [0, 0, -3.09]]}, {"site": "S", "mean": -3.16, "tensor": [[-3.95, 0, 0], [0, -2.89, 0.44], [0, 1.29, -2.64]]}]}, "structure": {"cell": {"a": 3.803, "b": 12.922, "c": 10.065}, "sites": [["Cu", "4c", 0, 0.4658, 0.25], ["Sc", "4a", 0, 0, 0], ["Sn", "4c", 0, 0.7689, 0.25], ["Se", "4c", 0, 0.086, 0.25], ["S", "8f", 0, 0.3691, 0.0615]], "relaxed_in": "r²SCAN", "starting_structure": "a calculated one from the Open Quantum Materials Database"}, "ground_state": {"method": "r²SCAN", "program": "dft", "energy_above_hull_meV_per_atom": 102, "magnetic_order": "none"}, "notes_on_the_results": {"notes": ["Where the gap without exact exchange is narrow or closed, as it is here, HSE06's electronic permittivity can be far off.", "The structure's stability wasn't tested in HSE06. In r²SCAN a vibration at Γ is imaginary, at 73i cm⁻¹."]}, "run_times": {"this_property": ["HSE06 single point (12 atoms, 48 k-points): 22 s on 16 vCPUs (Intel Xeon).", "HSE06 DFPT permittivity and Born charges with their ground state (12 atoms, 48 k-points, further k-points of its own for the field's response): 4.9 min on 32 vCPUs (Intel Xeon).", "Together these used 2.7 vCPU-hours."]}}